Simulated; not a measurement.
{"formula": "Ca4Ni", "space_group": "Pm-3m", "property": "relaxed structure and formation energy", "method": {"name": "r²SCAN", "program": "dft", "known_error": "On alloys and other crystals with few anions or none in our tests, it missed measured formation enthalpies by 0.05 eV per atom and volumes by 1.5% on average. Its competing phases and elements may have used any of our builds. Put on one zero, their energies agreed within 0.13 meV per atom in nine of ten, but about one magnetic run in fifty ended in another state."}, "notes": ["A learned potential took the relaxation's first steps, and DFT finished it. No distortion of lower symmetry was looked for, except any that an order of spins or orbitals brings, so the crystal may be unstable against one.", "The hull is built from a list of measured and predicted phases of these elements, in the same method. Most of those were relaxed by a learned potential and then loosely by DFT, which in a few left the potential's cell as it was.", "In our tests the cohesive energies of 22 transition metals missed by 0.4 eV per atom on average, and a compound carries its elements' errors in proportion.", "The states at the Fermi level are averaged over about 0.1 eV.", "A label such as Ca1 counts that element's sites, in the structure's order.", "The formation energy is relative to fcc Ca and ferromagnetic fcc Ni."], "structure": {"cell": {"a": 5.576}, "sites": [["Ca", "1a", 0, 0, 0], ["Ca", "3c", 0, 0.5, 0.5], ["Ni", "1b", 0.5, 0.5, 0.5]], "relaxed_in": "r²SCAN", "before_relaxation": {"source": "a calculated one from the Alexandria database", "space_group": "Pm-3m", "cell": {"a": 5.578}, "sites": [["Ca", "1a", 0, 0, 0], ["Ca", "3c", 0, 0.5, 0.5], ["Ni", "1b", 0.5, 0.5, 0.5]]}}, "values": {"formation_energy_eV_per_atom": -0.003, "energy_above_hull_meV_per_atom": 48, "cohesive_energy_eV_per_atom": 2.6, "band_gap_eV": 0.0, "states_at_fermi_level_per_eV_per_atom": 0.65, "unenhanced_sommerfeld_coefficient_mJ_per_K2_per_mol_of_atoms": 1.52, "density_g_per_cm3": 2.1, "volume_Å3_per_atom": 34.68, "magnetic_order": "none", "dimensions_of_bonding": 3, "is_polar": false, "nearest_neighbours_Å": {"Ca–Ni": 2.79, "Ca–Ca": 3.94}, "neighbours": {"Ca1": "12 Ca at 3.94 Å [cuboctahedron]", "Ca2": "2 Ni at 2.79 Å (180° apart) and 12 Ca at 3.94 Å", "Ni": "6 Ca at 2.79 Å [octahedron]"}, "lowest_mixture_of_other_formulas": [{"formula": "Ca3Ni2", "space_group": "C2/m", "share_of_atoms": 0.5, "formation_energy_eV_per_atom": -0.102, "structure_is_from": "our own calculations"}, {"formula": "Ca", "share_of_atoms": 0.5}], "energy_above_that_mixture_meV_per_atom": 48}, "notes_on_the_results": {"notes": ["Learned potentials relaxed some other structures of this formula and put them higher, and DFT didn't calculate them. The nearest is in space group Fd-3m, and is estimated to lie about 195 meV per atom higher.", "The relaxed crystal is itself among the listed phases, one from Alexandria.", "No lower state came from starting with parallel or opposed spins. The first, coarse run had moments, which died in the relaxation."]}, "run_times": {"relaxation_and_ground_state": ["The learned potential PET-OMat, first guess at the structure, which DFT may not use (5 atoms): 8 s on 4 vCPUs (AMD EPYC).", "r²SCAN single point, 8 runs: from 4 s (5 atoms, 256 k-points, light settings) to 24 s (10 atoms, 128 k-points, spin-polarised, light settings) on 4 vCPUs, summing to 96 s.", "r²SCAN relaxation, 2 runs (5 atoms, 256 k-points, spin-polarised, 4 steps): 24 to 46 s each on 4 vCPUs (Intel Xeon).", "r²SCAN single point with band energies (5 atoms, 256 k-points, bands at 68 k-points): 9 s on 4 vCPUs (Intel Xeon).", "Together these used 12 vCPU-minutes."]}}